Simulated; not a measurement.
{"material": "amorphous Sc₀.₈Ti₀.₂O₁.₆ on InP", "family": "amorphous insulators on silicon, germanium and other cubic channels", "design": {"channel": "InP", "host": "Sc", "guest": "Ti", "share": 0.2, "nitrogen": 0}, "what": "one cell of amorphous Sc₀.₈Ti₀.₂O₁.₆", "formula": "Sc32Ti8O64", "method": "Quenched from the melt with the learned potential PET-MAD, which also gave the vibrations, and relaxed with its cell in r²SCAN (our DFT code). The gap with vibrations is from one snapshot, so its difference from the gap at rest is noisy. A gap is at Γ. It passes over one filled level for every 20 anions, and up to as many empty ones that are spread over fewer than ten atoms. The optical permittivity is from r²SCAN in VASP.", "check_against_measurements": {"summary": "This method failed its check, against internal photoemission from one group on 12 channels and photoemission from seven groups on silicon. Between channels, a change in the insulator's conduction edge over the channel's valence edge was 0.68 eV off (root mean square), where 0.5 was allowed and predicting no change gives 0.70. A change of insulator was 0.69 eV off for electrons, against 0.64, and 0.87 for holes, against 0.92. Without silica, both were about twice as far off as predicting no change. Against internal photoemission, the conduction edges of insulators other than silica lay 0.5 eV too low on silicon, on average, and 0.5 eV too high on germanium. Barriers for holes were 0.7 eV too high on average, and Al₂O₃'s and HfO₂'s on silicon 0.9 to 2.3 eV too high. Nine of the alloy channels weren't compared, SiGe among them. The channel's gap, which the barrier for electrons subtracts, is unchecked, as are the density, the permittivity and the bonds.", "properties": {}}, "caveats": ["By our own rule, a cell is partly crystallised if its cations' strongest Bragg peak is over half a perfect crystal's. Glassy ones have 0.15 to 0.4 of it, and some lie between.", "The hybrid's gaps of these glasses can miss those of real films by about 2 eV either way. Silica's is 9.9 eV against a measured 8.9 (Afanas'ev and Stesmans, 2000)."], "quench_ps": 13.8, "partly_crystallised": false, "density_g_cm3": 3.658, "optical_permittivity_zz": 4.414, "gap_ev": {"r2scan": 3.617, "hse06": 4.85, "dielectric_dependent_pbe0": 5.392, "dielectric_dependent_pbe0_with_vibrations": 5.102}, "cations": {"Sc": {"anions_around": 5.969, "median_bond_angstrom": 2.107}, "Ti": {"anions_around": 5.25, "median_bond_angstrom": 1.947}}, "largest_force_left_ev_angstrom": 0.035, "structure_from_learned_potential": {"lattice_angstrom": [[10.891, 0.0, 0.0], [0.0, 10.891, 0.0], [0.0, 0.0, 10.891]], "sites_fractional": [["Sc", 0.1378, 0.5852, 0.2848], ["Sc", 0.9123, 0.7231, 0.0337], ["O", 0.3428, 0.9799, 0.3718], ["Ti", 0.2969, 0.8557, 0.2717], ["O", 0.0619, 0.3897, 0.2506], ["O", 0.1325, 0.1009, 0.5985], ["O", 0.0294, 0.8286, 0.6537], ["Sc", 0.8599, 0.6548, 0.323], ["O", 0.913, 0.396, 0.5232], ["Ti", 0.6652, 0.312, 0.3297], ["Sc", 0.4856, 0.0506, 0.4656], ["O", 0.8135, 0.029, 0.2702], ["Ti", 0.5674, 0.3303, 0.5903], ["Sc", 0.9073, 0.9964, 0.9042], ["Sc", 0.5803, 0.5685, 0.3218], ["Sc", 0.4034, 0.679, 0.0437], ["O", 0.3777, 0.8458, 0.1238], ["O", 0.5016, 0.9319, 0.5959], ["O", 0.7209, 0.7472, 0.0567], ["O", 0.6399, 0.4538, 0.696], ["O", 0.494, 0.393, 0.3083], ["Sc", 0.188, 0.5007, 0.0108], ["Sc", 0.7692, 0.1586, 0.1215], ["O", 0.2833, 0.8333, 0.8752], ["Sc", 0.9624, 0.2442, 0.6639], ["O", 0.8242, 0.2801, 0.2777], ["O", 0.846, 0.5493, 0.9742], ["Sc", 0.9658, 0.4679, 0.8483], ["Ti", 0.1445, 0.7814, 0.5219], ["O", 0.9545, 0.0707, 0.7468], ["O", 0.509, 0.572, 0.1503], ["O", 0.6287, 0.1963, 0.4587], ["O", 0.6047, 0.2302, 0.1978], ["O", 0.6788, 0.7264, 0.3283], ["Sc", 0.906, 0.4262, 0.1271], ["O", 0.5264, 0.9238, 0.8638], ["Sc", 0.3766, 0.9322, 0.7348], ["Sc", 0.0874, 0.4766, 0.5449], ["O", 0.2393, 0.7353, 0.3753], ["O", 0.3401, 0.347, 0.7915], ["O", 0.839, 0.8273, 0.8534], ["O", 0.0265, 0.8799, 0.0072], ["Sc", 0.2077, 0.9253, 0.0178], ["Sc", 0.6535, 0.7868, 0.866], ["O", 0.667, 0.4277, 0.4673], ["O", 0.8877, 0.8115, 0.2181], ["O", 0.087, 0.6078, 0.8889], ["Sc", 0.32, 0.2136, 0.916], ["O", 0.6375, 0.9975, 0.0996], ["O", 0.8299, 0.9146, 0.5499], ["O", 0.2971, 0.3473, 0.0616], ["O", 0.163, 0.916, 0.2038], ["O", 0.6693, 0.7562, 0.6884], ["Sc", 0.4636, 0.4947, 0.8124], ["O", 0.5661, 0.4111, 0.9576], ["Sc", 0.2268, 0.6821, 0.7865], ["Sc", 0.1969, 0.0975, 0.4129], ["O", 0.4812, 0.182, 0.9917], ["O", 0.2845, 0.2167, 0.2758], ["O", 0.848, 0.336, 0.768], ["Sc", 0.6968, 0.2998, 0.8628], ["O", 0.0841, 0.9292, 0.4469], ["O", 0.3144, 0.0993, 0.7698], ["Sc", 0.9831, 0.9758, 0.1993], ["O", 0.4827, 0.664, 0.4582], ["O", 0.2451, 0.6191, 0.1385], ["O", 0.045, 0.3787, 0.0028], ["O", 0.3242, 0.5731, 0.9116], ["O", 0.7268, 0.1105, 0.9095], ["Sc", 0.3316, 0.3403, 0.3971], ["Sc", 0.6151, 0.7946, 0.5142], ["Sc", 0.7069, 0.8713, 0.2184], ["Ti", 0.9965, 0.9901, 0.5921], ["O", 0.0216, 0.6331, 0.4282], ["O", 0.0602, 0.1342, 0.2848], ["O", 0.5859, 0.2277, 0.7115], ["O", 0.2664, 0.8347, 0.6146], ["O", 0.7835, 0.3194, 0.0312], ["O", 0.0927, 0.3672, 0.7092], ["O", 0.5506, 0.6456, 0.9158], ["O", 0.978, 0.6018, 0.174], ["O", 0.203, 0.1078, 0.0197], ["Sc", 0.8538, 0.7574, 0.67], ["Sc", 0.4776, 0.3439, 0.1162], ["Sc", 0.1551, 0.2406, 0.1486], ["Ti", 0.3597, 0.588, 0.5437], ["O", 0.3998, 0.6318, 0.6978], ["O", 0.8987, 0.5745, 0.7029], ["O", 0.7818, 0.6406, 0.513], ["O", 0.9135, 0.1429, 0.5092], ["O", 0.2482, 0.5043, 0.4186], ["O", 0.9281, 0.0882, 0.0631], ["Sc", 0.7667, 0.0504, 0.442], ["Sc", 0.9818, 0.2756, 0.3782], ["O", 0.4186, 0.424, 0.5655], ["O", 0.1479, 0.2998, 0.4814], ["Sc", 0.6678, 0.5598, 0.0418], ["Ti", 0.7878, 0.4979, 0.5969], ["Sc", 0.2539, 0.2423, 0.6565], ["Ti", 0.5778, 0.0505, 0.9592], ["O", 0.6189, 0.9452, 0.3879], ["O", 0.1846, 0.6182, 0.612], ["O", 0.3689, 0.1917, 0.5149], ["O", 0.7415, 0.5072, 0.2313]]}, "structure_after_r2scan": {"lattice_angstrom": [[10.958, -0.037, 0.114], [-0.037, 10.883, -0.008], [0.114, -0.008, 10.833]], "sites_fractional": [["Sc", 0.1388, 0.5864, 0.2863], ["Sc", 0.9098, 0.722, 0.0375], ["O", 0.3374, 0.988, 0.3633], ["Ti", 0.2916, 0.8601, 0.2676], ["O", 0.0712, 0.3943, 0.2479], ["O", 0.1233, 0.1047, 0.6036], ["O", 0.0233, 0.828, 0.6497], ["Sc", 0.8685, 0.666, 0.3369], ["O", 0.9236, 0.3946, 0.5223], ["Ti", 0.6705, 0.336, 0.3165], ["Sc", 0.4828, 0.0512, 0.4577], ["O", 0.8147, 0.0351, 0.2707], ["Ti", 0.5705, 0.3208, 0.5918], ["Sc", 0.9045, 0.9931, 0.902], ["Sc", 0.5686, 0.585, 0.3155], ["Sc", 0.397, 0.6937, 0.0326], ["O", 0.3714, 0.8591, 0.1184], ["O", 0.4985, 0.9338, 0.5925], ["O", 0.7246, 0.7466, 0.0605], ["O", 0.6386, 0.4489, 0.704], ["O", 0.4971, 0.4049, 0.3026], ["Sc", 0.1864, 0.5023, 0.0117], ["Sc", 0.7681, 0.1585, 0.1195], ["O", 0.2909, 0.824, 0.8829], ["Sc", 0.9646, 0.24, 0.659], ["O", 0.832, 0.2885, 0.2689], ["O", 0.8437, 0.5482, 0.9805], ["Sc", 0.9639, 0.4655, 0.8516], ["Ti", 0.1467, 0.7804, 0.5246], ["O", 0.9408, 0.0676, 0.7406], ["O", 0.5095, 0.6197, 0.1542], ["O", 0.619, 0.1948, 0.459], ["O", 0.6084, 0.2266, 0.2053], ["O", 0.6888, 0.7261, 0.3381], ["Sc", 0.9031, 0.4244, 0.1284], ["O", 0.5285, 0.9194, 0.8656], ["Sc", 0.3801, 0.9282, 0.7375], ["Sc", 0.0923, 0.474, 0.5472], ["O", 0.2424, 0.7383, 0.3769], ["O", 0.3499, 0.3404, 0.7822], ["O", 0.8395, 0.8232, 0.8528], ["O", 0.0243, 0.88, 0.0025], ["Sc", 0.2041, 0.9259, 0.0159], ["Sc", 0.6562, 0.7854, 0.8689], ["O", 0.6832, 0.4095, 0.4787], ["O", 0.8909, 0.8166, 0.2216], ["O", 0.087, 0.6045, 0.8889], ["Sc", 0.3235, 0.21, 0.911], ["O", 0.6404, 0.9928, 0.1021], ["O", 0.8264, 0.9132, 0.5429], ["O", 0.2928, 0.3481, 0.0443], ["O", 0.1553, 0.9101, 0.2008], ["O", 0.6694, 0.7599, 0.6891], ["Sc", 0.4677, 0.49, 0.8199], ["O", 0.5614, 0.4069, 0.9671], ["Sc", 0.23, 0.6777, 0.7873], ["Sc", 0.1932, 0.0981, 0.4225], ["O", 0.4732, 0.1686, 0.0002], ["O", 0.3128, 0.2378, 0.2512], ["O", 0.8464, 0.3394, 0.7598], ["Sc", 0.6947, 0.3005, 0.8627], ["O", 0.0895, 0.932, 0.4497], ["O", 0.3116, 0.0924, 0.7681], ["Sc", 0.9828, 0.9822, 0.1974], ["O", 0.4825, 0.6711, 0.4622], ["O", 0.2397, 0.6277, 0.1359], ["O", 0.0426, 0.3788, 0.0048], ["O", 0.3237, 0.57, 0.9113], ["O", 0.7236, 0.111, 0.9124], ["Sc", 0.3345, 0.3432, 0.3989], ["Sc", 0.6155, 0.8003, 0.5173], ["Sc", 0.7106, 0.8707, 0.2219], ["Ti", 0.9864, 0.9858, 0.5873], ["O", 0.0284, 0.6421, 0.435], ["O", 0.0732, 0.1377, 0.2818], ["O", 0.5903, 0.2206, 0.7151], ["O", 0.2632, 0.8323, 0.6254], ["O", 0.7869, 0.3178, 0.0253], ["O", 0.0957, 0.3629, 0.7075], ["O", 0.5513, 0.6433, 0.9142], ["O", 0.9676, 0.5993, 0.1867], ["O", 0.2006, 0.1089, 0.0175], ["Sc", 0.8528, 0.7506, 0.669], ["Sc", 0.4558, 0.3097, 0.1364], ["Sc", 0.16, 0.2465, 0.142], ["Ti", 0.3634, 0.5849, 0.5459], ["O", 0.4023, 0.6256, 0.6993], ["O", 0.9013, 0.5728, 0.7082], ["O", 0.7879, 0.6296, 0.5206], ["O", 0.9135, 0.1429, 0.5019], ["O", 0.2497, 0.5051, 0.4178], ["O", 0.9263, 0.0881, 0.0598], ["Sc", 0.7596, 0.0589, 0.4417], ["Sc", 0.985, 0.2779, 0.3731], ["O", 0.4262, 0.4224, 0.5549], ["O", 0.1521, 0.2969, 0.4733], ["Sc", 0.6581, 0.558, 0.0444], ["Ti", 0.7921, 0.4859, 0.6064], ["Sc", 0.2519, 0.2382, 0.6574], ["Ti", 0.5777, 0.0448, 0.9635], ["O", 0.6181, 0.9454, 0.3844], ["O", 0.1886, 0.6165, 0.6132], ["O", 0.3586, 0.1867, 0.5095], ["O", 0.7184, 0.4925, 0.2312]]}, "run_times": ["r²SCAN and HSE06 on the channel's crystal in our DFT code (8 atoms): 28 s on 16 vCPUs (AMD EPYC).", "melt, quench and vibrations of the glass with PET-MAD, 6 runs (104 atoms): 1,713 to 5,032 s each on 4 vCPUs (AMD EPYC).", "r²SCAN relaxation of the glass in our DFT code, 6 runs (104 atoms): 136 to 363 s each on 16 vCPUs (AMD EPYC).", "levels of the glass in our DFT code, once with HSE06 and twice with dielectric-dependent PBE0, 6 runs (104 atoms): 237 to 515 s each on 16 vCPUs (AMD EPYC, Intel Xeon).", "melt and quench of the insulator on the channel with PET-MAD, 10 runs (243 atoms): 676 to 1,397 s each on 16 vCPUs (AMD EPYC, Intel Xeon).", "r²SCAN relaxation of the stack in our DFT code, 10 runs (243 atoms): 240 to 429 s each on 16 vCPUs (AMD EPYC, Intel Xeon)."]}